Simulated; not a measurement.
{"formula": "Ca4DyO(BO3)3", "space_group": "Cm", "property": "large polarons", "method": {"name": "r²SCAN, by Fröhlich's model and Feynman's solution of it, from the band masses, the Born charges and the vibrations at Γ", "program": "our DFT code", "known_error": "In our tests on six simple semiconductors and halides, the electrons' coupling lay within 20% of the value that follows from measurements in five (listed by Devreese, arXiv:cond-mat/0004497) and was half of it in CuCl (whose measured phonon we took from memory), and holes, edges of d or f bands and compounds of Pb, Bi or Po weren't tested; none of those tests used our PAW files with 4f in the core."}, "notes": ["With 4f held in the core, the band edges are those of the other electrons, and the real crystal may have a 4f level between them.", "Masses are in electron masses, at the polar phonons' energy from each band edge, and α is the Fröhlich coupling. The model leaves out short-range forces, which can trap a carrier whatever its α.", "The remaining notes are on the crystal's structure and ground state.", "Dy is calculated as trivalent, with its 4f electrons held in the core, so their moment and levels are left out. Its PAW file is pslibrary's, regenerated with an added f projector that was set by agreement with VASP.", "The gap in r²SCAN is usually too narrow, but the 4f levels that are left out, above all Pr's and Tb's, can really lie inside a wide gap, and make the real one narrower still."], "caution": "Some of these results are doubtful; see the notes after them.", "structure": {"cell": {"a": 8.057, "b": 15.962, "c": 3.525, "beta": 101.24}, "sites": [["Ca", "4b", 0, 0.112, 0], ["Ca", "4b", 0.1206, 0.317, 0.3254], ["Dy", "2a", 0.3612, 0, 0.6748], ["B", "2a", 0.7315, 0, 0.372], ["B", "4b", 0.3085, 0.1937, 0.754], ["O", "2a", 0.1896, 0, 0.0958], ["O", "2a", 0.557, 0, 0.2755], ["O", "4b", 0.1498, 0.1727, 0.5572], ["O", "4b", 0.318, 0.4253, 0.4201], ["O", "4b", 0.3304, 0.2681, 0.9526], ["O", "4b", 0.4445, 0.1407, 0.7485]], "relaxed_in": "r²SCAN", "starting_structure": "a calculated one from the Open Quantum Materials Database"}, "values": {"electron_frohlich_coupling": 2.9, "electron_polaron_binding_meV": 185, "electron_polaron_mass_m_e": 1.2, "hole_frohlich_coupling": 6.57, "hole_polaron_binding_meV": null, "hole_polaron_mass_m_e": null, "mean_longitudinal_polar_phonon_meV": 61}, "ground_state": {"method": "r²SCAN", "program": "our DFT code", "energy_above_hull_meV_per_atom": 3, "magnetic_order_without_4f_moments": "none"}, "notes_on_the_results": {"notes": ["ε∞ is 3.03 and ε₀ is 10.2, and 1/ε∞ − 1/ε₀, as a mean over directions, is 0.232. The longitudinal polar modes that screen most lie between 33 and 166 meV. One mean stands for them only roughly.", "Electrons, at Γ: the conductivity mass is 0.63, and α uses ⟨√m⟩² = 0.65. Summed over the polar modes, α is 2.90, and with a mean phonon of 61 meV the length √(ħ/2mω) is 9.8 Å. The polaron is bound by 185 meV, and its mass is 1.2.", "Holes, at Γ: the conductivity mass is 2.9, and α uses ⟨√m⟩² = 3.4. Summed over the polar modes, α is 6.57, and with a mean phonon of 61 meV the length √(ħ/2mω) is 4.3 Å. The polaron is bound by 458 meV, and its mass is 75. With the band's anisotropy, the coupling is taken to add to the polaron's mass as α = 7.72 would in a round band. By direction and band, the masses run from about 1.9 to 11 or more, so one mass stands for them only roughly. The polaron's binding and mass count as no value, since so strongly coupled a carrier may well trap itself and hop, which a large polaron's model doesn't describe."]}, "run_times": {"this_property": ["Our DFT code, r²SCAN DFPT Γ-point phonons, permittivity and Born charges with their ground state (18 atoms, 48 k-points): 8.5 min on 16 vCPUs (AMD EPYC).", "Our DFT code, r²SCAN single point with band energies (18 atoms, 48 k-points, bands at 105 k-points): 17 s on 16 vCPUs (AMD EPYC).", "Together these used 2.4 vCPU-hours."]}}